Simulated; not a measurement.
{"material": "amorphous SrTiO₃", "defect": "interstitial Li", "method": "These results are calculated by density functional theory, in the hybrid HSE06 unless a key names another functional. The film is modelled by 6 periodic cells, with no surface, which were chosen from 8 for a low energy and a wide gap. First the learned potential PET-MAD-S 1.6 quenched them from the melt at about 60 K/ps, with springs to keep hot anions from pairing. r²SCAN then aged each by keeping whichever of over 100 local disturbances lowered it, and r²SCAN+rVV10 relaxed it to zero stress. Plain r²SCAN then relaxed its atoms once more. Each site is a random hollow of a cell. The film only relaxes about the defect, and isn't melted or annealed with it, so an impurity that was there during growth may be bonded otherwise. The search can move the defect by a bond or more, and to another place at each charge. Our plane-wave PAW DFT code relaxed each charge at fixed volume and spin, first in r²SCAN (500 eV) from distorted starts and from the neighbouring charges' structures, and then in HSE06 (450 eV) from the best of those, at Γ. Spin–orbit coupling and zero-point motion are left out. Charged cells have Kumagai and Oba's correction, and vertical levels that of Gake et al., both in our own code, with the film's dielectric constants from perturbation theory in r²SCAN, at Γ in one to three of its cells.", "known_error": "In our tests, mostly on vacancies, H and main-group guests in oxides and nitrides, a site's thermodynamic level in HSE06 moved by 0.05 eV in VASP at the same structures (root mean square), by 0.2 in a cell four times as large, and by 0.2 with 60% more starts, which moved a mean of six sites by 0.1. Most hardly moved, and a few by 1 eV or more. Those starts moved HSE06's vertical levels by 0.4 eV, and formation energies in both HSE06 and r²SCAN by 0.2, apart from two sites in Si₃N₄. Where we compared them, HSE06's gaps of such cells lay from about 1.5 eV under measured ones (SiO₂ and AlN) to about 1 over (Nb₂O₅), so whether a level near an edge is in a real film's gap isn't settled.", "check_against_measurements": "In HSE06, eleven vertical levels in amorphous oxides were 0.9 eV from measured absorption, photoemission and detrapping energies (root mean square), which misses our bar of 0.6, though an absorption also has the attraction that these leave out. The error in a change was 1.2 eV, against 2.1 for predicting none. HSE06's thermodynamic levels in two silicate glasses failed against redox potentials in melts: under 80% of pairs were in order, and changes were worse than predicting none. A melt compensates each charge and these cells don't, and the errors follow the defect's charge, by about 1 eV for each unit.", "definitions": "A level is the Fermi level at which two relaxed charges are equal in energy, whatever barrier lies between them. A vertical level keeps the atoms of its first charge, and has no attraction between electron and hole. Each method's edges are its own highest filled and lowest empty levels of the same cell with nothing added. They can be tail states, and they and the film's own traps can lie on the miscoordinated atoms that a fast quench leaves. U is the level at which a charge gains an electron less that at which it loses one. It is given only at sites where every carrier is on or beside the defect, and the spin on the Li changes in both steps with no bond between anions made or broken, so its mean needn't be the difference of the mean levels. A carrier counts as spread if under about half of it lies in a sphere of 15 atoms' volume. So small a cell can't hold a shallow, hydrogen-like state. A state with no unpaired electron is spin-restricted. Each method has its own state of each charge, which is the lowest that it found, except that one with a spread carrier has to be 0.7 eV lower to count, and one with a carrier trapped elsewhere 0.5 eV. Charges that weren't tried can be lower, as the film itself can trap further carriers. A bond is any contact within 0.45 Å of the covalent radii's sum that no third atom bridges at over 80°. Formation energies have the Fermi level at the method's own valence edge, and exchange atoms with bcc Li. They leave out what the glass itself gained, where undoing the defect shows a gain. If the Li held all the change, its formal valence would be the charge. An atom's spin or share is that in its Voronoi cell.", "charges_tried": ["+1", "0"], "site": "4 of 6", "place_angstrom": [0.68, 4.03, 4.15], "the_host_cells_atoms_by_number_of_bonds_in_r2scan": {"O": {"2": 1, "3": 5, "4": 33, "5": 22, "6": 2}, "Sr": {"6": 5, "7": 6, "8": 7, "9": 2, "11": 1}, "Ti": {"5": 8, "6": 13}}, "structure_before_relaxing_made_from_the_r2scan_host": {"lattice_angstrom": [[11.623, 0.086, 0.203], [0.08, 11.155, -0.234], [0.199, -0.234, 11.164]], "positions_angstrom": {"O1": [11.11, 8.14, 3.81], "O2": [3.4, 0.65, 3.55], "O3": [3.21, 3.46, 8.65], "O4": [3.97, 2.57, 1.75], "O5": [3.68, 6.94, 3.27], "O6": [11.49, 10.85, 5.06], "O7": [1.55, 6.43, 5.13], "O8": [6.95, 2.61, 6.33], "O9": [7.47, 6.14, 0.04], "O10": [7.49, 2.05, 10.64], "O11": [10.13, 10.28, 2.56], "O12": [7.24, 10.14, 2.81], "O13": [3.81, 10.5, 0.5], "O14": [6.5, 9.75, 10.36], "O15": [1.1, 6.54, 2.18], "O16": [7.29, 4.49, 8.95], "O17": [10.37, 5.46, 4.07], "O18": [10.84, 2.61, 5.48], "O19": [9.62, 5.87, 9.47], "O20": [6.92, 5.01, 4.86], "O21": [10.44, 7.16, 7.26], "O22": [8.85, 0.82, 4.83], "O23": [1.67, 3.46, 6.58], "O24": [8.97, 4.5, 6.59], "O25": [1.11, 10.82, 2.01], "O26": [4.11, 9.79, 8.97], "O27": [4.5, 1.27, 10.24], "O28": [3.69, 7.41, 7.59], "O29": [6.47, 0.23, 7.85], "O30": [5.44, 8.29, 1.17], "O31": [1.37, 2.44, 2.83], "O32": [5.07, 9.1, 5.41], "O33": [5.28, 3.84, 10.75], "O34": [1.53, -1.08, 10.09], "O35": [9.07, 6.86, 1.97], "O36": [2.56, 4.17, 11.43], "O37": [2.23, 0.94, 8.79], "O38": [6.06, 7.23, 9.67], "O39": [6.73, 4.07, 1.74], "O40": [2.04, 1.56, 0.28], "O41": [11.88, 12.34, 7.32], "O42": [1.95, 9.81, 7.21], "O43": [1.0, 7.49, 8.68], "O44": [10.41, 7.88, -0.2], "O45": [7.34, 1.69, 2.69], "O46": [6.11, 0.27, 5.12], "O47": [1.86, 9.1, 3.93], "O48": [3.98, 2.0, 6.27], "O49": [5.12, 4.59, 7.12], "O50": [0.36, 3.55, 9.21], "O51": [10.92, 9.75, 8.68], "O52": [8.57, 8.22, 9.12], "O53": [8.54, 11.24, 0.61], "O54": [9.89, 2.08, 2.1], "O55": [6.88, 7.75, 4.09], "O56": [3.34, 7.62, 10.31], "O57": [10.95, 5.43, 1.13], "O58": [10.36, 1.29, 10.52], "O59": [9.04, 1.12, 7.44], "O60": [7.16, 6.52, 7.28], "O61": [9.22, 3.81, 11.27], "O62": [7.91, 9.56, 5.97], "O63": [3.8, 4.24, 4.76], "Sr64": [2.61, 4.55, 2.73], "Sr65": [7.93, 8.8, 0.78], "Sr66": [4.36, 5.59, 9.25], "Sr67": [5.87, 0.79, 0.88], "Sr68": [6.24, 6.29, 2.4], "Sr69": [6.28, 8.84, 7.84], "Sr70": [0.44, 8.44, 6.09], "Sr71": [8.75, 7.08, 5.44], "Sr72": [4.78, 6.62, 5.5], "Sr73": [5.73, 2.47, 8.61], "Sr74": [0.3, 2.85, 11.68], "Sr75": [4.07, -0.26, 6.91], "Sr76": [9.58, 3.28, 8.81], "Sr77": [4.07, 9.48, 2.87], "Sr78": [11.09, 10.5, 0.31], "Sr79": [11.42, 5.0, 6.3], "Sr80": [5.34, 2.36, 4.06], "Sr81": [8.9, 3.42, 4.0], "Sr82": [13.21, 1.59, 5.3], "Sr83": [8.6, 10.82, 9.1], "Sr84": [1.09, 6.52, -0.32], "Ti85": [5.09, 8.64, 10.75], "Ti86": [7.66, 6.33, 9.13], "Ti87": [6.98, 4.16, 0.04], "Ti88": [10.41, 7.78, 8.99], "Ti89": [8.44, 0.3, 2.99], "Ti90": [7.17, 4.59, 6.58], "Ti91": [0.86, 10.81, 8.22], "Ti92": [10.32, 1.08, 6.12], "Ti93": [1.6, 2.68, 8.3], "Ti94": [11.67, 9.97, 3.46], "Ti95": [2.65, 8.35, 8.69], "Ti96": [6.72, 9.48, 4.64], "Ti97": [7.35, 0.8, 6.34], "Ti98": [3.55, 3.05, 0.04], "Ti99": [3.61, 3.7, 6.47], "Ti100": [8.92, 1.93, 0.59], "Ti101": [10.75, 6.55, 2.76], "Ti102": [1.93, 7.31, 3.64], "Ti103": [9.43, 5.97, 0.23], "Ti104": [2.33, 1.12, 2.14], "Ti105": [3.28, 11.07, 10.12], "Li106": [0.68, 4.03, 4.15]}}, "gap_in_hse06_ev": 4.8, "gap_in_r2scan_ev": 3.43, "levels": [{"charges": "+1/0", "above_valence_edge_in_hse06_ev": 3.94, "below_conduction_edge_in_hse06_ev": 0.86, "above_valence_edge_in_r2scan_ev": 3.22, "notes_on_hse06": ["Here a carrier lies mainly on the film's atoms beyond the defect's first neighbours at charge 0, in a trap that the film has anyway or that the defect made."]}], "states_in_hse06": [{"charge": "+1", "unpaired_electrons": 0, "lowest_of_the_charges_tried_at_fermi_levels": "below 3.94 eV", "formation_energy_in_r2scan_ev": -4.18, "correction_included_in_hse06_ev": 0.14, "bonds_of_the_added_Li": "O at 1.81, O at 1.83, O at 1.94 Å", "unpaired_electrons_tried_in_either_method": [0], "starts": {"HSE06": 2, "r²SCAN": 7}, "largest_force_ev_per_angstrom": 0.04, "relaxed_positions_of_atoms_that_moved_over_0.15_angstrom": {"O18": [10.9, 2.46, 5.22], "O31": [1.35, 2.32, 2.92], "O54": [9.97, 2.24, 2.09], "Sr64": [2.52, 4.46, 2.82], "Sr70": [0.56, 8.34, 6.14], "Sr74": [0.33, 2.89, 11.48], "Sr81": [8.7, 3.52, 3.93], "Sr82": [13.33, 1.39, 5.41], "Li106": [-0.41, 1.87, 3.17]}}, {"charge": "0", "unpaired_electrons": 1, "carriers": "some trapped elsewhere in the film", "lowest_of_the_charges_tried_at_fermi_levels": "above 3.94 eV", "formation_energy_in_r2scan_ev": -0.96, "bonds_of_the_added_Li": "O at 1.81, O at 1.84, O at 1.99 Å", "atoms_with_most_spin": [{"atom": "Ti103", "spin": 0.8, "from_the_added_atom_angstrom": 5.5, "bonds": "O at 1.92, O at 1.96, O at 2.06, O at 2.07, O at 2.08, O at 2.29 Å"}], "other_minima": [{"uncorrected_energy_over_this_in_hse06_ev": 0.09, "unpaired_electrons": 1}], "unpaired_electrons_tried_in_either_method": [1], "starts": {"HSE06": 3, "r²SCAN": 19}, "largest_force_ev_per_angstrom": 0.041, "relaxed_positions_of_atoms_that_moved_over_0.15_angstrom": {"O13": [3.62, 10.72, 0.65], "O18": [10.91, 2.43, 5.19], "Sr74": [0.3, 2.93, 11.51], "Sr81": [8.75, 3.5, 3.94], "Sr82": [13.33, 1.41, 5.37], "Li106": [-0.37, 1.77, 3.12]}}]}